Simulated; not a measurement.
{"formula": "Ba2NiCuP2", "space_group": "P-6m2", "property": "pair of antisites", "of": {"defect": "Cu and Ni on each other's sites", "charge": 0}, "method": {"name": "r²SCAN supercell, relaxed in a fixed cell", "program": "dft", "known_error": "It wasn't checked against measurement; in our tests larger cells changed it by up to 0.52 eV, and may change it by more where the two atoms aren't neighbours or leave their sites."}, "notes": ["Two nearby atoms of unlike elements, from among Ba, Cu and Ni, were exchanged in a supercell of 54 atoms that repeats every 9.5 Å, and all atoms were relaxed in the fixed cell."], "values": {"energy_to_exchange_two_nearby_atoms_eV": -0.08}, "structure": {"cell": {"a": 4.072, "c": 9.472}, "sites": [["Ba", "2g", 0, 0, 0.2443], ["Ni", "1c", "1/3", "2/3", 0], ["Cu", "1f", "2/3", "1/3", 0.5], ["P", "1d", "1/3", "2/3", 0.5], ["P", "1e", "2/3", "1/3", 0]], "relaxed_in": "r²SCAN", "starting_structure": "a calculated one from the Open Quantum Materials Database"}, "ground_state": {"method": "r²SCAN", "program": "dft", "energy_above_hull_meV_per_atom": 86, "magnetic_order": "none"}, "notes_on_the_results": {"notes": ["The cheapest pair that stays exchanged is Cu–Ni (5.29 Å), whose exchange takes −0.08 eV. Since that is below zero, the crystal is lower with some atoms exchanged than in this order.", "The mean distance to the atoms that were nearest to each site goes from 2.35 to 2.29 Å with Ni on Cu's site (3 P) and from 2.35 to 2.41 Å with Cu on Ni's site (3 P).", "A learned potential (PET-OMat) gave DFT its first guesses, and found no other low minimum by pushing the atoms around this pair, leaving aside any in which it goes back. Also relaxed: Ba–Ni (5.24 Å), 3.74 eV higher; Ba–Cu (5.29 Å), 4.43 eV higher. Part of that comparison is only on the relaxation's coarser k-points. Ba–Cu (3.38 Å) and Ba–Ni (3.30 Å) don't count, since on relaxing one of the two atoms goes back to its own site."]}, "run_times": {"this_property": ["The learned potential PET-OMat, relaxations of a supercell with an antisite pair, 2 runs (54 atoms): 23 s (3 defect positions) and 32 s (2 defect positions) on 16 vCPUs.", "r²SCAN relaxation in a fixed cell, 7 runs (54 atoms, 3×3×3 k-mesh): from 43 s (4 steps) to 3.9 min (18 steps) on 16 vCPUs, summing to 14 min.", "r²SCAN single point, 12 runs (54 atoms): from 78 s (3×3×3 k-mesh, spin-polarised) to 3.3 min (150 k-points) on 16 vCPUs, summing to 23 min.", "r²SCAN single point, 2 runs (6 atoms): 11 s (243 k-points) and 30 s (1,350 k-points) on 4 vCPUs (Intel Xeon).", "Together these used 10 vCPU-hours.", "Its runs, timed or not, include those on the perfect crystal."]}}